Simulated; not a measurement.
{"formula": "Pd12In3Ga", "space_group": "P4/mmm", "property": "plasma frequency and Fermi velocity", "method": {"name": "r²SCAN", "program": "The DFT code and BoltzTraP2 26.3.1", "known_error": "In our tests on 28 metals, its plasma frequencies missed the measured ones by 13% in the median and were mostly too high, most of all in the magnets Fe and FeSn, at 1.7 and 2.6 times the measured."}, "notes": ["BoltzTraP2 interpolated the bands from 10008 irreducible k-points. The sums over the Fermi surface are at 300 K, without spin–orbit coupling. The plasma frequency is Drude's, unscreened. All electrons are taken to have one mean free path λ, which isn't calculated. Correlations that make electrons heavier are left out."], "values": {"plasma_frequency_eV": 4.58, "rms_fermi_velocity_1e5_m_per_s": 4.21, "resistivity_times_mean_free_path_1e-16_ohm_m2": 11.9, "lowest_plasma_frequency_eV": 4.11, "highest_plasma_frequency_eV": 4.8, "resistivity_times_mean_free_path_along_best_axis_1e-16_ohm_m2": 10.8, "resistivity_times_mean_free_path_along_worst_axis_1e-16_ohm_m2": 14.8}, "structure": {"cell": {"a": 3.99, "c": 15.735}, "sites": [["Pd", "1a", 0, 0, 0], ["Pd", "1b", 0, 0, 0.5], ["Pd", "2g", 0, 0, 0.2553], ["Pd", "4i", 0, 0.5, 0.1276], ["Pd", "4i", 0, 0.5, 0.383], ["In", "1c", 0.5, 0.5, 0], ["In", "2h", 0.5, 0.5, 0.2549], ["Ga", "1d", 0.5, 0.5, 0.5]], "relaxed_in": "r²SCAN", "starting_structure": "a calculated one from the Alexandria database"}, "ground_state": {"method": "r²SCAN", "program": "dft", "energy_above_hull_meV_per_atom": 39, "magnetic_order": "none"}, "notes_on_the_results": {"notes": ["The plasma frequency is 4.80 eV in the ab plane and 4.11 along c, with a root mean square of 4.58. On their own k-mesh, these sums have 0.71 states per eV and atom at the Fermi level.", "The resistivity times λ is 10.8 × 10⁻¹⁶ Ω m² in the ab plane and 14.8 along c, with a harmonic mean of 11.9."]}, "run_times": {"this_property": ["r²SCAN single point with band energies, 35 runs (16 atoms, 196 k-points): from 9 s (bands at 44 k-points) to 1.9 min (bands at 320 k-points) on 16 vCPUs, summing to 20 min.", "BoltzTraP2, band interpolation and Boltzmann transport, 5 runs (16 atoms, 14 bands): from 5 s (44 irreducible k-points) to 21 s (1,356 irreducible k-points) on 4 vCPUs (AMD EPYC), summing to 54 s.", "BoltzTraP2, band interpolation and Boltzmann transport, 2 runs (16 atoms, 14 bands): 1.9 min (3,750 irreducible k-points) and 8.6 min (10,008 irreducible k-points) on 32 vCPUs (AMD EPYC).", "Together these used 11 vCPU-hours."]}}